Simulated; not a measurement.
{"formula": "Pb2(SO4)F2", "space_group": "C2/c", "property": "surface energy and band edges", "of": {"face": "(3 1 -1)", "termination": "O (out of PbOF), with PbF (out of PbOF) at 0.69 Å and S at 1.34 Å beneath it as cut"}, "method": {"name": "r²SCAN on a slab, with HSE06 for the band edges that are marked so", "program": "dft", "known_error": "In our tests on ten faces, ionisation energies were on average 0.4 eV off in HSE06 and 0.8 in r²SCAN, and up to 1.1 and 1.7 too low (MgO), and seven faces' affinities 0.3 and 0.4 eV off on average, and up to 0.9 and 1.2; the surface energy is untested."}, "notes": ["The cut isn't flat, but goes round some atoms.", "The cut breaks 9.8 Pb–O (2.63 to 2.84 Å) and 7.4 Pb–F (2.47 to 2.63 Å) bonds per nm², for the two new faces together.", "The slab is bare and stoichiometric. A learned potential (PET-OMat) chose its cut and starting positions, from which r²SCAN relaxed it, with its middle held. A reconstruction may have been missed.", "The remaining notes are on the crystal's structure and ground state.", "The gap in r²SCAN is typically 20 to 30% too narrow, by our tests.", "With spin–orbit coupling a gap in r²SCAN is usually too narrow, so it needn't be nearer the real one than the gap without."], "values": {"surface_energy_J_per_m2": 0.32, "ionisation_energy_eV": 6.37, "electron_affinity_eV": 2.12, "ionisation_energy_hse06_eV": 6.89, "electron_affinity_hse06_eV": 1.84, "gap_at_face_eV": 4.25, "tensile_surface_stress_averaged_over_directions_N_per_m": 0.2, "outer_atoms_move_out_from_slab_middle_A": {"O": -0.35}}, "structure": {"cell": {"a": 14.317, "b": 4.434, "c": 8.643, "beta": 107.91}, "sites": [["Pb", "8f", 0.155, -0.0118, 0.0765], ["S", "4e", 0, 0.5463, 0.25], ["O", "8f", -0.0054, 0.2562, 0.6077], ["O", "8f", 0.0899, 0.3609, 0.2874], ["F", "8f", 0.2471, 0.4677, 0.1209]], "relaxed_in": "r²SCAN", "starting_structure": "a measured one from the Crystallography Open Database", "slab": {"atoms": 108, "thickness_A": 19.2, "surface_cell": {"a": 9.63, "b": 9.71, "gamma": 60.7}}}, "ground_state": {"method": "r²SCAN", "program": "dft", "energy_above_hull_meV_per_atom": 0, "magnetic_order": "none"}, "notes_on_the_results": {"notes": ["The values leave out spin–orbit coupling, which takes the crystal's gap from 4.25 to 3.73 eV, and can move both band edges.", "Another cut of this face gives 0.33 J/m²."]}, "run_times": {"this_property": ["The learned potential PET-OMat, first guess at the structure, which DFT may not use (18 atoms): 8 s on 4 vCPUs (AMD EPYC).", "The learned potential PET-OMat, screening and relaxations of candidate slabs, 3 runs (at most 128 atoms): from 63 s (1 face) to 6.7 min (13 faces) on 16 vCPUs (AMD EPYC), summing to 9.3 min.", "r²SCAN relaxation in a fixed cell, 8 runs (cell with vacuum): from 19 s (36 atoms, 8 k-points, 7 steps) to 1.8 min (108 atoms, 4 k-points, 9 steps) on 16 vCPUs, summing to 7.1 min.", "r²SCAN single point, 10 runs (cell with vacuum): from 15 s (54 atoms, 15 k-points) to 1.9 min (108 atoms, 9 k-points) on 16 vCPUs, summing to 6.2 min.", "r²SCAN single point, 5 runs: from 20 s (18 atoms, 60 k-points) to 46 s (36 atoms, 6 k-points, cell with vacuum) on 4 vCPUs (Intel Xeon), summing to 2.5 min.", "r²SCAN single point with band energies, 4 runs (cell with vacuum): from 53 s (54 atoms, 15 k-points, bands at 26 k-points) to 2.2 min (108 atoms, 9 k-points, bands at 14 k-points) on 16 vCPUs (Intel Xeon), summing to 5.8 min.", "r²SCAN single point with band energies, 2 runs (18 atoms, bands at 1 k-point): 17 s (30 k-points) and 18 s (36 k-points) on 4 vCPUs (Intel Xeon).", "HSE06 single point with band energies (18 atoms, 30 k-points, bands at 3 k-points): 33 s on 16 vCPUs (Intel Xeon).", "HSE06 single point, 4 runs (cell with vacuum): from 57 s (36 atoms, 6 k-points) to 3.4 min (72 atoms, 4 k-points) on 16 vCPUs (Intel Xeon), summing to 7.6 min.", "Together these used 10 vCPU-hours.", "These runs were for 4 cuts of its faces together."]}}